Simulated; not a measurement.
{"material": "amorphous In₆₁Al₃₉ oxide", "nominal_atomic_percent": {"Al": 15.6, "In": 24.4, "O": 60.0}, "how_its_cells_were_made": "The learned potential PET-MAD-S 1.6 cooled 6 melts of about 100 atoms (starting temperature 3200 to 3800 K) at 70 to 83 K/ps, with its pressure corrected to DFT's, to 45% of their starting temperature, and then to 300 K in a few ps. VASP, in r²SCAN+rVV10 without spin, then relaxed each glass's atoms and volume at 0 K. Springs kept the hot anions from pairing. So fast a quench leaves more disorder than a real glass has, and the composition may really crystallise or unmix.", "cell": "Number 4 of 6. One cell's values scatter about the glass's.", "atoms_in_the_cell": {"Al": 15, "In": 25, "O": 60}, "structure": {"method": "A learned potential's quench, last relaxed in r²SCAN+rVV10 by our DFT code.", "cubic_cell_side_angstrom": 10.706, "positions_angstrom": {"Al": [[10.12, 8.98, 2.87], [8.7, 2.83, 7.82], [2.67, 8.49, 4.08], [5.5, 5.85, 6.51], [8.79, 1.08, 2.19], [0.87, 1.67, 6.54], [3.36, 0.88, 0.11], [4.98, 9.46, 9.14], [7.32, 3.45, 4.72], [5.52, 4.2, 1.43], [2.68, 3.74, 2.64], [2.2, 5.4, 5.44], [2.93, 5.38, 0.09], [4.26, 8.46, 6.78], [3.89, 0.29, 5.84]], "In": [[0.22, 0.83, 0.26], [2.41, 6.57, 8.25], [10.2, 3.41, 3.15], [9.06, 0.84, 5.38], [9.06, 10.18, 8.46], [9.74, 5.6, 5.56], [6.32, 1.53, 10.49], [7.11, 8.89, 5.27], [6.34, 1.03, 7.13], [1.81, 10.02, 8.4], [3.11, 2.62, 8.31], [5.3, 7.44, 2.33], [8.74, 4.05, 0.26], [4.52, 3.15, 4.94], [5.48, 0.78, 3.05], [5.93, 6.48, 9.8], [10.2, 7.71, 10.63], [0.4, 4.41, 8.38], [2.4, 8.84, 0.72], [10.53, 8.53, 5.67], [0.83, 6.24, 2.8], [1.58, 0.72, 3.35], [8.54, 6.41, 8.32], [7.55, 9.38, 0.42], [8.2, 6.39, 2.73]], "O": [[9.78, 5.21, 1.82], [10.21, 10.69, 2.25], [3.68, 5.63, 6.65], [0.69, 9.42, 10.09], [8.86, 7.34, 6.39], [6.85, 3.26, 0.78], [5.58, 7.55, 5.97], [0.99, 5.89, 6.72], [1.56, 3.21, 7.05], [9.62, 2.36, 1.28], [5.87, 0.02, 5.01], [4.68, 5.2, 0.16], [1.1, 9.36, 4.0], [8.47, 4.68, 4.15], [2.3, 0.64, 6.83], [8.65, 2.03, 3.68], [6.04, 4.55, 5.48], [7.28, 2.11, 8.65], [2.52, 8.36, 7.33], [2.12, 0.23, 1.33], [4.79, 7.83, 8.53], [2.2, 6.86, 4.4], [7.85, 10.29, 6.77], [3.63, 9.29, 5.26], [8.54, 8.34, 9.37], [7.78, 2.45, 6.14], [2.19, 5.14, 1.66], [1.83, 1.34, 9.66], [9.95, 1.57, 7.31], [6.23, 5.58, 2.3], [3.52, 8.42, 2.51], [1.35, 2.64, 2.51], [0.56, 4.78, 4.39], [0.7, 8.03, 1.72], [9.0, 0.24, 10.35], [9.1, 9.63, 4.43], [7.92, 5.87, 10.33], [6.11, 2.65, 3.72], [6.52, 5.75, 7.95], [7.29, 0.29, 1.83], [4.74, 10.14, 7.4], [6.43, 10.33, 9.53], [2.59, 7.03, 10.33], [10.6, 6.31, 9.18], [3.0, 4.26, 4.31], [3.52, 1.15, 4.24], [3.48, 9.95, 9.91], [0.35, 1.49, 4.89], [6.93, 7.93, 3.45], [8.9, 8.23, 1.6], [0.01, 9.72, 7.28], [4.81, 0.62, 1.14], [4.36, 1.99, 9.76], [4.5, 1.98, 6.66], [2.39, 4.56, 9.3], [9.18, 4.52, 7.26], [9.71, 3.22, 9.35], [5.81, 8.14, 0.42], [10.0, 7.29, 3.89], [4.18, 3.27, 1.99]]}}, "density": {"method": "The volume that VASP's r²SCAN+rVV10 gave after the learned potential's quench.", "known_error": "It was 4% from the measured density (root mean square) in 45 oxide glasses and dense films.", "g_per_cm3": 5.73}, "thermal_conductivity": {"method": "Calculated by the harmonic theory of Allen and Feldman, in r²SCAN+rVV10 without spin, by our plane-wave PAW DFT code. That relaxed the cell's atoms again at its volume, to 0.003 eV/Å, and found its force constants by perturbation theory, at 500 eV and Γ. They were interpolated to 4×4×4 wavevectors, with the long-ranged forces of the Born charges. A mode's diffusivity sums its couplings to the others by the heat flux, and we gave that sum's delta function a Gaussian's standard deviation of 1.2 meV, which is four spacings of the lower half of the modes. The modes have Bose–Einstein statistics, and the structure is frozen at every temperature. Anharmonicity, the long free paths of sound waves, any electrons' heat and a film's interfaces are left out.", "known_error": "It usually reads low, and it failed its check on films. For about 55 bulk oxide glasses at room temperature, it gave a median 0.8 of the measured value, and 0.65 to 1.1 for eight in ten. About a quarter of those were measured as diffusivities, which we multiplied by our own heat capacities. For 19 oxide and nitride films the median was 0.8 too, but that range was 0.5 to 1.6, and it predicted the changes between one laboratory's films no better than assuming none. In–Zn and In–Ga–Zn oxides read 0.45 to 0.75, and no oxide of Hf or Zr could be checked. Other temperatures are nearly unchecked, and the cold values can be much lower still, as Si₃N₄'s was at 100 K.", "at_300_k_w_per_m_k": 0.812, "along_x_y_and_z_at_300_k_w_per_m_k": [0.832, 0.774, 0.83], "by_temperature_w_per_m_k": {"100 K": 0.407, "150 K": 0.562, "200 K": 0.675, "250 K": 0.755, "300 K": 0.812, "400 K": 0.883, "500 K": 0.922, "600 K": 0.945}}, "dielectric_response": {"method": "Perturbation theory in r²SCAN+rVV10 by our DFT code, on a shifted 2×2×2 mesh, with the ions' part from the harmonic modes at Γ. One soft mode can dominate that part in a cell.", "known_error": "These weren't themselves checked against measurements. In 356 oxide cells both constants were a median 2% above those of a method in VASP, whose static constant erred by about 25% against measured oxides. That one was 1.6 to 1.8 times too high for five of nine films with much La or Zr, and only 0.4 to 0.6 of the four highest measured constants, those of Nb₂O₅, SrTa₂O₆, LaLuO₃ and a bismuth borate.", "electronic_dielectric_constant": 3.82, "static_dielectric_constant": 14.9, "mean_born_charges_e": {"Al": 2.85, "In": 3.22, "O": -2.05}}, "run_times": ["r²SCAN+rVV10 relaxation, perturbation theory with a field and Allen–Feldman sums in our DFT code (100 atoms): 503 s on 16 vCPUs (AMD EPYC)."]}